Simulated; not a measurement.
{"formula": "YbMg2Sb2", "space_group": "P-3m1", "property": "electron–phonon coupling and superconductivity", "method": {"name": "An attempt at harmonic phonons and their coupling to the electrons by linear response in PBEsol, with spin–orbit coupling, and then at the isotropic Eliashberg equations, with an assumed μ* of 0.13, the conventional value (arXiv:cond-mat/9604124), which we take at the phonons' root mean square energy", "program": "dft", "known_error": "In our tests on 11 heavy superconductors it gave 0.4 to 3.4 times the measured transition temperatures, and typically 0.8 times, but no crystal in those tests has f electrons among its bands. Those runs had passed the checks that this one failed."}, "notes": ["The second relaxation and the linear response have no dispersion forces.", "The second relaxation has no spin–orbit coupling.", "It's in PBEsol since we don't run r²SCAN's linear response with spin–orbit coupling.", "The remaining notes are on the crystal's structure and ground state.", "r²SCAN binds trivalent Yb too weakly, by about 0.6 eV for each Yb atom beyond its usual error, and divalent YbCl₂ by 0.4, in our tests against measurement."], "caution": "Some of these results are doubtful; see the notes after them.", "values": {"electron_phonon_coupling_lambda": null, "superconducting_temperature_K": null}, "structure": {"cell": {"a": 4.629, "c": 7.405}, "sites": [["Yb", "1a", 0, 0, 0], ["Mg", "2d", "1/3", "2/3", 0.3664], ["Sb", "2d", "1/3", "2/3", 0.7591]], "relaxed_in": "r²SCAN+rVV10", "starting_structure": "a measured one from the Crystallography Open Database"}, "ground_state": {"method": "r²SCAN+rVV10", "program": "dft", "energy_above_hull_meV_per_atom": 0, "magnetic_order": "none"}, "notes_on_the_results": {"notes": ["No value is given. It is a semimetal or a poor metal, with a plasma energy of 1.0 eV in PBEsol, whose few carriers depend too much on the functional and the mesh.", "The run's numbers follow all the same. They may be far off.", "The DFT code relaxed the crystal again in PBEsol, where its volume is 1.5% smaller. Linear response gave its harmonic phonons and their coupling to the electrons, with spin–orbit coupling, on a mesh that stands for a supercell 14 Å wide. The electrons' smearing of 0.4 eV, with which the phonons were calculated, can hide a weak charge-density wave. For the sums over the Fermi surface, the phonons and their coupling were interpolated onto a much denser mesh.", "Coupling: λ = 0.03, with 0.23 states per eV per atom at PBEsol's Fermi level. The phonons that couple have a logarithmic mean of 10.0 meV and a root mean square of 14.5 meV, so λ⟨ω²⟩ = 7 meV². That product goes inversely as the mass of the atoms that move, so it weighs light atoms most, and compares the strength of scattering only between crystals of like masses. The highest phonon is 33.4 meV.", "Phonons under 11.7 meV give half of λ. By wavevector, the 7% of the zone that couples most strongly gives half. The three lowest of the 15 branches give 35%. By the atoms that move, Yb gives 0.01, Mg gives 0.01 and Sb gives 0.02.", "Transition: the isotropic Eliashberg equations give none down to 0.1 K with an assumed repulsion of μ* = 0.13, or even 0.10.", "The coupling makes the electrons 1 + λ = 1.03 times as heavy, and with that their heat capacity over the temperature is γ = 2.84 mJ/(mol K²) per formula unit. The bands alone give a plasma energy of E = 1.0 eV and a Fermi speed of v = 0.21 × 10⁶ m/s, in the mean over directions. With no isotropic transition, no gap, penetration depth or coherence length is given.", "With an eighth of the points on the mesh for the Fermi surface, λ comes out 13% lower. The density of states on the mesh for the Fermi surface is 7% above the converged one, so λ is probably about as much too high. The figure that is given for the states at the Fermi level is the converged one, and not the mesh's. The phonons' own mesh wasn't refined. At q = (0.5, 0, 0) and q = (0.5, 0, 0.5) in the reciprocal axes of the cell that is given, where a distortion would double the primitive cell, the phonons are merely interpolated, so an instability there could be missed.", "PBEsol treats the f electrons of Yb as ordinary band electrons, which is wrong where they are nearly localised. Their repulsion, which is left out, makes them heavier, and can break pairs or bind them without phonons, so the real heat capacity and transition may be quite different. Semilocal functionals put Yb's filled 4f levels too high, which makes metals of some of its compounds that are really insulators, and this may be one.", "The remaining notes are on the crystal's structure and ground state.", "r²SCAN puts ytterbium's filled 4f states too high, which often closes a gap. In that functional the crystal's electrons nearly fill whole bands, so the real one may well be a semiconductor.", "Spin–orbit coupling takes the ground state's density of states at the Fermi level from 0.17 to 3.19 per eV per atom. So large a change may come from a sharp peak, and is then unreliable."]}, "run_times": {"this_property": ["PBEsol single point, 2 runs (5 atoms): 4 s (75 k-points) and 7 s (756 k-points) on 4 vCPUs (Intel Xeon).", "PBEsol relaxation (5 atoms, 320 k-points, 5 steps): 10 s on 4 vCPUs (Intel Xeon).", "PBEsol+SOC DFPT electron–phonon coupling with its ground state, Boltzmann resistivity and Eliashberg equations (5 atoms, 144 k-points, 18-point q-mesh, 3,888-point fine k- and q-mesh): 14 min on 60 vCPUs (Intel Xeon).", "Together these used 14 vCPU-hours."]}}